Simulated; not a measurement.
{"formula": "BaAl4O7", "space_group": "Pmn2_1", "property": "vacancy", "of": {"defect": "Ba vacancy", "charge": 0}, "method": {"name": "r²SCAN supercell, relaxed in a fixed cell", "program": "dft", "known_error": "In 25 pure metals the vacancy's energy was 0.3 eV from the measured one on average and up to 1.1 eV off, and five vacancies other than O's in compounds with a gap were 0.2 to 1.1 eV too low; no alloy or metallic compound was checked, and of magnetic compounds only two oxides, whose O vacancies were 0.3 and 0.9 eV too high."}, "notes": ["It is in a supercell of 96 atoms that repeats every 10.3 Å.", "In the compound the chemical potential of Ba is at most its element's, and wherever it is lower, the vacancy costs less by as much.", "Only the neutral defect was calculated, though in a crystal with a gap a charged one may cost less.", "The remaining notes are on the crystal's structure and ground state.", "The gap in r²SCAN is typically 20 to 30% too narrow, by our tests."], "caution": "Some of these results are doubtful; see the notes after them.", "structure": {"cell": {"a": 12.823, "b": 5.151, "c": 4.902}, "sites": [["Ba", "2a", 0, 0.1774, 0], ["Al", "4b", 0.1188, 0.6794, 0.4802], ["Al", "4b", 0.2495, 0.1781, 0.4708], ["O", "2a", 0, 0.7966, 0.3668], ["O", "4b", 0.1324, 0.735, 0.8288], ["O", "4b", 0.1365, 0.3515, 0.4076], ["O", "4b", 0.2232, 0.8641, 0.3259]], "relaxed_in": "r²SCAN", "starting_structure": "a calculated one from the Alexandria database"}, "values": {"formation_energy_with_its_atom_put_in_its_element_eV": 11.35, "the_same_with_no_atom_moved_eV": 12.25, "element_as": "bcc Ba (space group Im-3m)", "change_of_net_moment_muB": 2.0}, "ground_state": {"method": "r²SCAN", "program": "dft", "energy_above_hull_meV_per_atom": 38, "magnetic_order": "none"}, "notes_on_the_results": {"notes": ["Relaxing moves the nearest atoms: 5 O by 0.09 to 0.32 Å outwards.", "The crystal's gap in r²SCAN is 5.08 eV, and the vacancy leaves 2.0 empty states about 0.2 eV above the valence band.", "Many real oxides, nitrides and halides trap a hole on one or two anions beside a cation's vacancy, and a functional without exact exchange tends to spread it. So such a vacancy's empty levels may lie much deeper in the gap, and nothing here shows that it is a shallow acceptor.", "A learned potential (PET-OMat) gave DFT its first guess, and found no other low minimum by pushing the atoms around this vacancy. From the undistorted crystal, DFT reached the same energy. Four further starting structures for DFT had a new bond between two of the vacancy's anions. Those gave no clearly lower form.", "The remaining notes are on the crystal's structure and ground state.", "Another structure of this formula, one built by analogy with a form of SrAl₄O₇, in space group C2/c, lies 21 meV per atom below the crystal."]}, "run_times": {"this_property": ["The learned potential PET-OMat, relaxations of a supercell with a vacancy (95 atoms, 1 defect position): 2.1 min on 16 vCPUs (AMD EPYC).", "r²SCAN relaxation in a fixed cell, 13 runs (6 k-points): from 26 s (96 atoms, 5 steps) to 1.7 min (95 atoms, spin-polarised, 7 steps) on 16 vCPUs (AMD EPYC), summing to 12 min.", "r²SCAN single point, 26 runs (95 atoms, spin-polarised): from 34 s (6 k-points) to 94 s (3×3×3 k-mesh) on 16 vCPUs (AMD EPYC), summing to 21 min.", "r²SCAN single point, 2 runs (24 atoms): 17 s (24 k-points) and 36 s (108 k-points) on 4 vCPUs (AMD EPYC).", "Together these used 9.5 vCPU-hours.", "Its runs, timed or not, include those on the perfect crystal, but not any shared ones behind its element's energy."]}}